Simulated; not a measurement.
{"formula": "MoPt12Cu3", "space_group": "P4/mmm", "property": "orbital make-up of the electronic states", "method": {"name": "r²SCAN, with Löwdin's projections of the states", "program": "our DFT code", "known_error": "In our tests on 61 crystals, our DFT code and VASP agreed within 0.05 eV on a centre and 1 point on a share nine times in ten, but another choice of orbitals often changes a share by 10 to 60% of itself, and typically moves a centre by 0.1 eV, or by 0.3 for an early metal's d and 0.7 for a metal's p."}, "notes": ["Our DFT code projects the states on free atoms' orbitals, made orthogonal by Löwdin's method, and our own script averages over energy, so counts and shares are approximate.", "A shell's centre is the mean energy of the middle 80% of its filled states, over all its element's atoms, and its marks are the means around their 10% and 90% points. Its count includes its share of the bonds, so a formally empty shell has one too.", "Energies are from the Fermi level, and states are counted down to −12 eV, or −17 for Mo 4d. A shell may have gaps between its marks, so its centre is a mean and needn't be a level. Weight in a distant band can pull a mark far out, and the centre too.", "Densities of states are of both spins, and are converged to about 5%, except beside narrow peaks and in dips. Those at the Fermi level are averaged over about 0.1 eV, so beside a steep edge they take in its tail.", "The rest of the states lies in shells that aren't named, such as most elements' outer s, or in no orbital, as between the atoms. Most metals' empty p shells aren't projected on, so their neighbours' counts and shares take in part of that weight.", "These states are calculated without spin–orbit coupling, which would split Pt 5d."], "caution": "The crystal's structure or ground state is in some doubt; see the notes after the results.", "values": {"filled_shells": {"Mo 4d": {"electrons_per_atom": 5.1, "centre_eV": -3.62, "lower_mark_eV": -6.8, "upper_mark_eV": -0.5}, "Pt 5d": {"electrons_per_atom": 8.9, "centre_eV": -3.62, "lower_mark_eV": -6.2, "upper_mark_eV": -0.9}, "Cu 3d": {"electrons_per_atom": 9.7, "centre_eV": -2.27, "lower_mark_eV": -4.1, "upper_mark_eV": -0.9}}, "states_at_the_fermi_level_per_eV_per_atom": 0.83, "mean_states_per_eV_per_atom_in_ranges_from_the_fermi_level": {"−1.5 to 0 eV": 1.19, "−0.3 to 0 eV": 0.81, "0 to 0.3 eV": 0.91, "0 to 1.5 eV": 0.59}, "shares_at_the_fermi_level_percent": {"Pt 5d": 72, "Mo 4d": 10, "Cu 3d": 6, "the rest": 11}, "states_at_the_fermi_level_per_eV_per_atom_of_its_element": {"Mo 4d": 1.28, "Pt 5d": 0.8, "Cu 3d": 0.28}}, "structure": {"cell": {"a": 3.892, "c": 15.441}, "sites": [["Mo", "1a", 0, 0, 0], ["Pt", "1c", 0.5, 0.5, 0], ["Pt", "1d", 0.5, 0.5, 0.5], ["Pt", "2h", 0.5, 0.5, 0.2517], ["Pt", "4i", 0, 0.5, 0.1256], ["Pt", "4i", 0, 0.5, 0.3759], ["Cu", "1b", 0, 0, 0.5], ["Cu", "2g", 0, 0, 0.2538]], "relaxed_in": "r²SCAN", "starting_structure": "a calculated one from the Alexandria database"}, "ground_state": {"method": "r²SCAN", "program": "our DFT code", "energy_above_hull_meV_per_atom": 22, "magnetic_order": "ferromagnetic", "kind_of_order_is_decided_in_this_method": false}, "notes_on_the_results": {"notes": ["Within 1.5 eV of the Fermi level the density of states, per eV and atom and averaged over about 0.1 eV, is highest (1.86) at −0.85 eV. Within 1.5 eV of the Fermi level it is lowest (0.32) at +1.30 eV.", "The remaining notes are on the crystal's structure and ground state.", "The magnetic order is undecided, since the lowest states are too close to rank with confidence. DFT often gives a metal weak moments that the real one lacks, so this one's may not be real."]}, "run_times": {"this_property": ["Our DFT code, r²SCAN single point with density of states (16 atoms, 243 k-points, 1,445-point k-mesh for the density of states, spin-polarised): 60 s on 16 vCPUs (AMD EPYC)."]}}